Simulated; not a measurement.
{"formula": "Li2GeWO6", "space_group": "R3", "property": "refractive index and optical absorption", "method": {"name": "r²SCAN by independent particles, moved to HSE06's gap, without excitons, local fields, phonons or spin–orbit coupling", "program": "dft", "known_error": "In our tests on 54 crystals with direct gaps over 1.2 eV, it missed the refractive index measured below the gap by 3% on average, while Abbe numbers were about a quarter too high, and absorption near the edge was often only half the measured."}, "notes": ["If p, d or f levels of W form a band edge, spin–orbit coupling mixes them, which can brighten a weak or forbidden transition, though not one that parity forbids, and can shrink the spread between polarisations.", "The onsets share the error of HSE06's gap. In our tests on 35 oxides of early transition metals to which it gave over 4 eV, HSE06's gap was always wider than the measured one, mostly an edge of absorption, by 1.0 eV on average.", "Coordinates of k are in the reciprocal axes of the conventional cell.", "The remaining notes are on the crystal's structure and ground state.", "In a wide-gap oxide of Ti, V, Nb, Ta, Mo or W, the gap in r²SCAN is typically 0 to 15% below the measured edge of absorption, by our tests."], "caution": "Some of these results are doubtful; see the notes after them.", "values": {"refractive_index_at_long_wavelengths": 2.03, "electronic_permittivity": 4.14, "refractive_index_at_589_nm": 2.09, "refractive_index_at_589_nm_by_polarisation": {"across c": 2.15, "along c": 1.95}, "birefringence_at_long_wavelengths": 0.179, "birefringence_at_589_nm": 0.201, "abbe_number": 26, "onset_of_direct_absorption_at_1_per_μm_eV": 4.36, "onset_above_band_gap_eV": 0.03, "onset_of_direct_absorption_at_10_per_μm_eV": 4.98, "direct_absorption_at_589_nm_per_μm": 0, "efficiency_of_an_ideal_solar_cell_0.5_μm_thick_by_direct_absorption_percent": 0.0}, "structure": {"cell": {"a": 5.018, "c": 14.107}, "sites": [["Li", "3a", 0, 0, 0], ["Li", "3a", 0, 0, 0.2817], ["Ge", "3a", 0, 0, 0.4975], ["W", "3a", 0, 0, 0.7958], ["O", "9b", 0.0171, 0.6381, 0.0713], ["O", "9b", 0.0495, 0.3461, 0.5557]], "relaxed_in": "r²SCAN", "starting_structure": "a calculated one from the Open Quantum Materials Database"}, "ground_state": {"method": "r²SCAN", "program": "dft", "energy_above_hull_meV_per_atom": 75, "magnetic_order": "none"}, "notes_on_the_results": {"notes": ["Every transition is moved up by 1.05 eV, which makes the least direct gap 4.36 eV, as in HSE06. The band gap in HSE06 is 4.33 eV, and without phonons nothing is absorbed between the two.", "The transition across r²SCAN's least direct gap, at a point near k = (0, 0, 1.14), is weak: its Kane energy 2|p|²/m is 0.84 eV, as a mean over polarisations (1.3 across c and 0.00 along c). That is summed over the 2 transitions within about 0.03 eV of the lowest. The first transition at that point whose mean Kane energy is 1 eV or more lies 1.26 eV higher.", "Some polarisation reaches 1 per μm at 4.36 eV, and at 4.81 eV all of them do, a spread of 0.45 eV. By axis, it is first reached at 4.36 eV across c and 4.81 eV along c.", "Up to 11 eV, the mean ε₂, smoothed by 0.1 eV, has 5 peaks, of which the lowest in energy and the most prominent are 3.4 at 5.1 eV, 6.6 at 5.9 eV, 3.9 at 9.8 eV and 5.4 at 10.8 eV.", "Spin–orbit coupling, which is left out, narrows the least direct gap by 0.07 eV, and may move the onsets by as much."]}, "run_times": {"this_property": ["HSE06 single point with band energies (10 atoms, 4×4×4 k-mesh, bands at 2 k-points): 24 s on 16 vCPUs (Intel Xeon).", "r²SCAN single point with independent-particle optics (10 atoms, 196 k-points, 66 bands, k·p interpolation between the k-points): 41 s on 4 vCPUs (Intel Xeon).", "r²SCAN single point with independent-particle optics (10 atoms, 196 k-points, 1 k-point for the optics, 20 empty bands): 10 s on 4 vCPUs (AMD EPYC).", "Together these used 9.8 vCPU-minutes."]}}